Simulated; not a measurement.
{"material": "Pm-3m Cu₃Au(100) on Fm-3m ZrN(100)", "family": "joints between two conductors", "design": {"substrate": "ZrN", "film": "Cu3Au", "fit": 1}, "method": "One abrupt interface between two stoichiometric slabs in vacuum, at 0 K, with the film strained to the substrate. Indices are on the axes of each space group's standard setting. Each crystal was relaxed beforehand in r²SCAN+rVV10 in VASP. The learned potential PET-MAD ranked its faces and endings, and with D3 chose the arrangement, and but for magnetic metals and some other magnets set the film's thinning and inner displacements and each slab's far face, which DFT holds as they are. r²SCAN+rVV10 in our DFT code (PAW, 480 eV, dipole correction) relaxed up to 6 Å on each side of the interface, and the same atoms of each slab alone, for up to three pairs of endings. The values are those of the pair with the highest work of separation less the cost of its two cuts, which is the potential's less what the bare slabs gain in DFT.", "check_against_measurements": {"summary": "The works were compared with published values for 30 pairs. The 6 pairs of solid elements, whose values rest on estimated surface energies, were 0.27 J/m² off (root mean square), but the 24 of a metal on a carbide, nitride or boride, mostly measured as liquid drops and then raised by 28% (the median by which the solid metals' calculated surface energies exceed their liquids' measured surface tensions), were 1.3 J/m² too high on average, and their differences hardly beat predicting none (1.15 against 1.26 J/m²). The work functions of 41 faces, nearly all of elements, were 0.31 eV off, and 0.11 eV too low on average. Works between other compounds, and the distance, are unchecked. About a fifth of the library was added after this comparison: most of its magnets, ordered alloys and semimetals, every crystal of over 24 atoms, and those with Pr, Nd or a noble gas.", "properties": {"work of separation": {"bar": "missed, with an error in a change of 1.18 J/m², against a bar of 0.45 and 1.44 for predicting no change", "least_change_taken_as_resolved": "1.45 J/m²"}, "contact potential": {"bar": "missed, with an error in a change of 0.41 eV, against a bar of 0.30 and 0.82 for predicting no change", "least_change_taken_as_resolved": "0.45 eV"}}}, "warnings": ["Nothing tests how far the two crystals would react in time, or whether this interface could be grown. Other faces, endings or oxygen contents can give very different values."], "caution": "Some of these results are doubtful; see the notes after them.", "substrate": {"formula": "ZrN", "space_group": "Fm-3m", "lattice_lengths_A": [4.58, 4.58, 4.58], "face": "(100)", "cells_in_the_ending": 1, "outer_planes_before_relaxing": "ZrN, ZrN at 2.3 Å", "on_the_relaxed_bare_face": "each element's outermost atom lies at a depth of 0.0 Å for N and 0.1 Å for Zr", "bare_work_function_eV": 2.12}, "film": {"formula": "Cu3Au", "space_group": "Pm-3m", "lattice_lengths_A": [3.726, 3.726, 3.726], "face": "(100)", "cells_in_the_ending": 1, "outer_planes_before_relaxing": "Cu₂, CuAu at 1.9 Å", "on_the_relaxed_bare_face": "each element's outermost atom lies at a depth of 0.0 Å for Cu and 1.9 Å for Au", "note": "The lattice lengths are the unstrained crystal's, and the bare levels the strained film's.", "bare_work_function_eV": 4.62}, "fit": "4 cells of Cu₃Au(100) on 5 of ZrN(100), with [001] along [01-3], in 52.4 Å² and 124 atoms; the film is strained by −2.8% and −2.8% in the plane and +3.4% along its normal", "values": {"work_of_separation_J_per_m2": 2.44, "shortest_distance_across_A": 2.08, "contact_potential_eV": 2.49}, "standard_errors": {}, "definitions": {"work_of_separation_J_per_m2": "The energy to part the interface into two relaxed slabs, with the film still strained.", "shortest_distance_across_A": "The shortest distance between an atom of the substrate and one of the film.", "contact_potential_eV": "The film's work function less the substrate's, on the bare faces that join."}, "search": ["the learned potential PET-MAD, with D3's dispersion, relaxed 32 placings of 2 pairs of endings, and has a work of separation of 2.45 J/m² for this one", "ZrN ends, before relaxing and in one cell of its face, in ZrN, ZrN at 2.3 Å", "Cu₃Au ends, before relaxing and in one cell of its face, in Cu₂, CuAu at 1.9 Å"], "other_endings": ["in the same DFT with Cu₃Au ending in CuAu, Cu₂ at 1.9 Å, which ranks 0.35 J/m² behind: contact potential +2.76 eV and work of separation 2.09 J/m², with a bare work function of 4.88 eV for Cu₃Au and Cu–N nearest across (its joined cell's furthest atom, of Cu, moved 0.70 Å)"], "bonding": "shortest distance across 2.08 Å (Cu–N, the film's atom first); contacts within 1.17 times their covalent radii and 0.7 Å of both atoms' shortest: Cu–N 7.6 per nm² at 2.08 Å, Cu–Zr 7.6 per nm² at 2.66 Å, Au–Zr 1.9 per nm² at 3.01 Å", "structure": {"cell_A": [[3.239, 6.477, 0.0], [-6.477, 3.239, 0.0], [0.0, 0.0, 40.96]], "symbols": "Zr N Zr N Zr N Zr N Zr N Zr N Zr N Zr N Zr N Zr N Zr N Zr N Zr N Zr N Zr N Zr N Zr N Zr N Zr N Zr N Zr N Zr N Zr N Zr N Zr N Zr N Zr N Zr N Zr N Zr N Cu Au Cu Cu Cu Au Cu Cu Cu Au Cu Cu Cu Au Cu Cu Cu Au Cu Cu Cu Au Cu Cu Cu Au Cu Cu Cu Au Cu Cu Cu Au Cu Cu Cu Au Cu Cu Cu Au Cu Cu Cu Au Cu Cu Cu Au Cu Cu Cu Au Cu Cu Cu Au Cu Cu Cu Au Cu Cu", "substrate_atoms": 60, "positions_from_the_learned_potential_A": [[-1.62, 4.86, 6.94], [-3.23, 6.48, 6.74], [-3.24, 3.24, 9.13], [-1.62, 4.86, 9.09], [-1.62, 4.86, 11.4], [-0.0, 3.24, 11.4], [-3.24, 3.24, 13.69], [-1.62, 4.86, 13.69], [-1.62, 4.87, 15.96], [-3.24, 3.24, 16.05], [-3.21, 3.22, 18.31], [-1.62, 4.88, 18.22], [-1.62, 8.1, 6.94], [-6.47, 3.24, 6.74], [-3.24, 6.48, 9.13], [-1.62, 8.1, 9.09], [-1.62, 8.1, 11.4], [-0.0, 6.48, 11.4], [-3.24, 6.48, 13.69], [-1.62, 8.1, 13.69], [-1.63, 8.09, 15.96], [-3.24, 6.48, 16.08], [-3.24, 6.47, 18.4], [-1.64, 8.1, 18.22], [-4.86, 4.86, 6.94], [0.0, 3.24, 6.74], [-3.24, 9.71, 9.13], [-4.86, 4.86, 9.09], [-4.86, 4.86, 11.4], [-3.24, 3.24, 11.4], [0.0, 0.0, 13.69], [-4.86, 4.86, 13.69], [-4.85, 4.86, 15.96], [-3.24, 9.71, 16.05], [-0.02, 0.02, 18.31], [-4.84, 4.86, 18.22], [1.62, 4.86, 6.94], [0.0, 6.48, 6.74], [-0.0, 3.24, 9.13], [1.62, 4.86, 9.09], [1.62, 4.86, 11.4], [-3.24, 6.48, 11.4], [0.0, 3.24, 13.69], [1.62, 4.86, 13.69], [1.62, 4.85, 15.96], [0.0, 3.24, 16.05], [-0.02, 3.22, 18.31], [1.62, 4.84, 18.22], [-1.62, 1.62, 6.94], [-3.23, 3.24, 6.74], [-0.0, 6.48, 9.13], [-1.62, 1.62, 9.09], [-1.62, 1.62, 11.4], [-0.0, 0.0, 11.4], [0.0, 6.48, 13.69], [-1.62, 1.62, 13.69], [-1.62, 1.62, 15.95], [-0.0, 6.47, 16.05], [0.02, 6.5, 18.31], [-1.62, 1.62, 18.13], [-0.82, 7.27, 34.08], [-3.25, 6.46, 34.22], [-2.44, 8.08, 32.28], [-1.63, 5.65, 32.28], [-0.82, 7.27, 30.37], [-3.25, 6.46, 30.36], [-2.44, 8.08, 28.46], [-1.63, 5.66, 28.46], [-0.82, 7.27, 26.53], [-3.25, 6.46, 26.53], [-2.48, 8.07, 24.62], [-1.64, 5.69, 24.63], [-1.1, 7.22, 22.8], [-3.25, 6.47, 21.48], [-1.72, 8.23, 20.29], [-1.47, 4.96, 20.29], [-2.44, 4.03, 34.08], [-4.87, 3.23, 34.22], [-4.06, 4.84, 32.28], [-3.25, 2.41, 32.28], [-2.44, 4.04, 30.37], [-4.87, 3.23, 30.36], [-4.06, 4.85, 28.46], [-3.25, 2.42, 28.46], [-2.44, 4.04, 26.53], [-4.87, 3.23, 26.53], [-4.03, 4.86, 24.63], [-3.3, 2.43, 24.6], [-2.49, 4.32, 22.8], [-4.87, 3.22, 22.6], [-4.75, 4.7, 20.29], [-2.87, 2.86, 20.94], [2.42, 5.65, 34.08], [-0.01, 4.84, 34.22], [0.8, 6.46, 32.28], [1.61, 4.03, 32.28], [2.42, 5.65, 30.37], [-0.01, 4.85, 30.36], [0.8, 6.46, 28.46], [1.61, 4.04, 28.46], [2.42, 5.66, 26.53], [-0.01, 4.85, 26.53], [0.78, 6.42, 24.6], [1.62, 4.0, 24.62], [2.46, 5.38, 22.79], [-0.01, 4.84, 22.6], [0.37, 6.84, 20.95], [1.47, 4.74, 20.29], [0.8, 2.41, 34.08], [-1.63, 1.61, 34.22], [-0.82, 3.22, 32.28], [-0.01, 0.79, 32.28], [0.8, 2.42, 30.37], [-1.63, 1.61, 30.36], [-0.82, 3.23, 28.46], [-0.01, 0.8, 28.46], [0.8, 2.42, 26.53], [-1.63, 1.61, 26.53], [-0.81, 3.27, 24.6], [0.03, 0.78, 24.6], [1.08, 2.46, 22.79], [-1.63, 1.61, 22.83], [-0.37, 2.86, 20.93], [-0.37, 0.36, 20.94]], "relaxed_positions_A": [[-1.62, 4.86, 6.94], [-3.23, 6.48, 6.74], [-3.24, 3.24, 9.13], [-1.62, 4.86, 9.09], [-1.62, 4.86, 11.4], [0.0, 3.24, 11.4], [-3.24, 3.24, 13.69], [-1.62, 4.86, 13.69], [-1.62, 4.86, 15.99], [-3.24, 3.24, 16.05], [-3.21, 3.22, 18.35], [-1.62, 4.89, 18.22], [-1.62, 8.1, 6.94], [-6.47, 3.24, 6.74], [-3.24, 6.48, 9.13], [-1.62, 8.1, 9.09], [-1.62, 8.1, 11.4], [0.0, 6.48, 11.4], [-3.24, 6.48, 13.69], [-1.62, 8.1, 13.69], [-1.62, 8.1, 15.99], [-3.24, 6.48, 16.07], [-3.24, 6.48, 18.4], [-1.65, 8.1, 18.22], [-4.86, 4.86, 6.94], [0.0, 3.24, 6.74], [-3.24, 9.71, 9.13], [-4.86, 4.86, 9.09], [-4.86, 4.86, 11.4], [-3.24, 3.24, 11.4], [0.0, 0.0, 13.69], [-4.86, 4.86, 13.69], [-4.85, 4.86, 15.99], [-3.24, 9.71, 16.05], [-0.03, 0.02, 18.35], [-4.83, 4.85, 18.22], [1.62, 4.86, 6.94], [0.0, 6.48, 6.74], [-0.0, 3.24, 9.13], [1.62, 4.86, 9.09], [1.62, 4.86, 11.4], [-3.24, 6.48, 11.4], [0.0, 3.24, 13.69], [1.62, 4.86, 13.69], [1.62, 4.85, 15.99], [0.0, 3.24, 16.05], [-0.02, 3.21, 18.35], [1.61, 4.83, 18.22], [-1.62, 1.62, 6.94], [-3.23, 3.24, 6.74], [-0.0, 6.48, 9.13], [-1.62, 1.62, 9.09], [-1.62, 1.62, 11.4], [0.0, 0.0, 11.4], [0.0, 6.48, 13.69], [-1.62, 1.62, 13.69], [-1.62, 1.62, 15.96], [-0.0, 6.48, 16.05], [0.02, 6.5, 18.35], [-1.62, 1.62, 18.14], [-0.82, 7.28, 34.15], [-3.25, 6.47, 34.3], [-2.44, 8.09, 32.36], [-1.63, 5.66, 32.36], [-0.82, 7.28, 30.45], [-3.25, 6.47, 30.44], [-2.44, 8.09, 28.54], [-1.63, 5.66, 28.54], [-0.82, 7.28, 26.61], [-3.25, 6.47, 26.61], [-2.47, 8.09, 24.68], [-1.63, 5.7, 24.68], [-1.1, 7.22, 22.81], [-3.24, 6.47, 21.42], [-1.69, 8.24, 20.3], [-1.47, 4.92, 20.3], [-2.44, 4.04, 34.15], [-4.87, 3.23, 34.3], [-4.06, 4.85, 32.36], [-3.25, 2.42, 32.36], [-2.44, 4.04, 30.45], [-4.86, 3.23, 30.44], [-4.06, 4.85, 28.54], [-3.25, 2.42, 28.54], [-2.44, 4.04, 26.61], [-4.87, 3.23, 26.61], [-4.02, 4.85, 24.68], [-3.29, 2.42, 24.65], [-2.49, 4.34, 22.81], [-4.86, 3.23, 22.65], [-4.79, 4.7, 20.3], [-2.87, 2.88, 20.96], [2.42, 5.66, 34.15], [-0.01, 4.85, 34.3], [0.8, 6.47, 32.36], [1.61, 4.04, 32.36], [2.42, 5.66, 30.45], [-0.01, 4.85, 30.44], [0.8, 6.47, 28.54], [1.61, 4.04, 28.54], [2.42, 5.66, 26.61], [-0.01, 4.85, 26.61], [0.8, 6.43, 24.65], [1.62, 4.01, 24.68], [2.47, 5.37, 22.81], [-0.01, 4.85, 22.65], [0.35, 6.85, 20.97], [1.47, 4.79, 20.3], [0.8, 2.42, 34.15], [-1.63, 1.61, 34.3], [-0.82, 3.23, 32.36], [-0.01, 0.8, 32.36], [0.8, 2.42, 30.45], [-1.63, 1.61, 30.44], [-0.82, 3.23, 28.54], [-0.01, 0.8, 28.54], [0.8, 2.42, 26.61], [-1.63, 1.61, 26.61], [-0.82, 3.27, 24.65], [0.04, 0.8, 24.65], [1.1, 2.48, 22.81], [-1.62, 1.62, 22.87], [-0.36, 2.86, 20.96], [-0.38, 0.35, 20.97]], "largest_force_eV_per_A": 0.041}, "notes_on_the_results": {"warnings": ["The joined cell has rearranged, moving an atom of Au in Cu₃Au by 1.3 Å, and another search could end elsewhere."]}, "run_times": ["structure search with the learned potential PET-MAD and D3 (124 atoms): 305 s on 16 vCPUs (AMD EPYC).", "r²SCAN+rVV10 relaxation of a slab in our DFT code, 5 runs (60 to 124 atoms): 30 to 260 s each on 16 vCPUs (AMD EPYC, Intel Xeon).", "r²SCAN+rVV10 single point of a slab in our DFT code, 2 runs (124 atoms): 225 to 313 s each on 60 vCPUs (AMD EPYC, Intel Xeon).", "r²SCAN+rVV10 single point of a slab in our DFT code, 3 runs (60 to 64 atoms): 33 to 167 s each on 16 vCPUs (AMD EPYC)."]}